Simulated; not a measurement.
{"formula": "MnH10C8O12", "space_group": "P-1", "property": "dielectric response", "method": {"name": "r²SCAN+U+rVV10 (U = 1.7 eV on Mn) finite displacements for the vibrations and the Born charges, by forces and Berry phases, and HSE06 perturbation theory for the electronic permittivity, at 0 K, in its magnetic order", "program": "dft", "known_error": "In our tests of this method on magnetic insulators in which HSE06 gave a value, most of them with a U, the electronic permittivity was typically 5% from the measured one (12 crystals, whose mean errors reached 10%), and the static one typically 7% (15, many measured at room temperature, whose mean errors reached 21%), but no tested crystal was molecular or hydrogen-bonded or was made of layers or chains."}, "notes": ["Perturbation theory here doesn't take r²SCAN with spin, so the electronic permittivity is HSE06's, on the same structure.", "The indices and the reflectance, at normal incidence, hold well below the gap and above the vibrations, and the polarisability is by Clausius and Mossotti's relation. A single permittivity is a mean over directions, and the single index and the reflectance follow from the mean electronic permittivity. The principal indices are listed lowest first, and the birefringence is their spread.", "Tensors have x along a and y in the plane of a and b, and a Born tensor is that of the atom at its site's listed position, with a row for each direction of the field. An element's sites are numbered in the structure's order.", "The listed frequencies are harmonic, at Γ and transverse, with each degenerate set given once, and a negative one is imaginary. Stability away from Γ wasn't calculated.", "The remaining notes are on the crystal's structure and ground state.", "In our tests on oxides of divalent Mn or Ni, the gap in r²SCAN with a U was mostly too narrow, by up to 1.8 eV.", "r²SCAN+U+rVV10 can choose the wrong magnetic order, or give one to a crystal that really has none."], "caution": "Some of these results are doubtful; see the notes after them.", "values": {"static_permittivity": null, "electronic_permittivity": 2.85, "ionic_permittivity": null, "refractive_index": 1.69, "principal_refractive_indices": [1.436, 1.759, 1.842], "birefringence": 0.406, "reflectance_below_the_gap": 0.065, "electronic_polarisability_Å3_per_formula_unit": 26.0, "static_permittivity_tensor": null, "electronic_permittivity_tensor": [[2.94, -0.5, 0.29], [-0.5, 2.82, 0.38], [0.29, 0.38, 2.78]], "born_charges_e": [{"site": "Mn", "mean": 2.64, "tensor": [[2.33, -0.18, -0.02], [-0.3, 2.65, 0.69], [-0.16, 0.32, 2.94]]}, {"site": "H1", "mean": 1.18, "tensor": [[1.8, -1.96, -0.54], [-1.02, 1.68, 0.18], [0.31, -0.6, 0.05]]}, {"site": "H2", "mean": 1.28, "tensor": [[2.35, -0.99, 0.32], [-2.1, 1.4, -0.48], [-0.74, 0.35, 0.09]]}, {"site": "H3", "mean": 0.72, "tensor": [[0.72, -0.48, 0.27], [-0.31, 0.78, -0.27], [0.3, -0.42, 0.65]]}, {"site": "H4", "mean": 0.76, "tensor": [[0.48, 0.39, 0.55], [0.13, 0.53, 0.45], [0.25, 0.58, 1.26]]}, {"site": "H5", "mean": 0.62, "tensor": [[0.32, 0.16, 0.19], [0.01, 0.59, 0.24], [0, 0.44, 0.95]]}, {"site": "H6", "mean": 0.65, "tensor": [[0.95, -0.3, -0.34], [-0.28, 0.51, 0.16], [-0.35, 0.13, 0.49]]}, {"site": "C1", "mean": 1.05, "tensor": [[2.34, -0.07, 1.74], [-0.26, -0.23, -0.73], [1.63, -0.6, 1.05]]}, {"site": "C2", "mean": 0.95, "tensor": [[-0.16, -0.86, -1.34], [-0.61, 2.2, 1.69], [-0.99, 1.36, 0.8]]}, {"site": "C3", "mean": 0.84, "tensor": [[2.17, -0.11, 1.74], [-0.28, -0.42, -1.05], [1.57, -0.88, 0.77]]}, {"site": "C4", "mean": 0.96, "tensor": [[-0.13, -0.6, -0.91], [-0.36, 2.05, 1.47], [-0.75, 1.47, 0.96]]}, {"site": "O1", "mean": -1.6, "tensor": [[-2.26, 0.25, -1.36], [0.44, -0.87, 0.15], [-1.31, 0.1, -1.68]]}, {"site": "O2", "mean": -1.36, "tensor": [[-1.39, -0.03, -0.29], [0.06, -1.2, -0.1], [-0.08, -0.09, -1.49]]}, {"site": "O3", "mean": -1.74, "tensor": [[-2.66, 1.17, -0.99], [0.81, -1.26, 0.15], [-1.2, 0.35, -1.3]]}, {"site": "O4", "mean": -1.68, "tensor": [[-1.61, 1.13, 0.44], [1.5, -2.37, -0.93], [0.7, -1.11, -1.05]]}, {"site": "O5", "mean": -1.51, "tensor": [[-0.83, 0.68, 0.52], [0.6, -2.09, -1.3], [0.47, -1.22, -1.61]]}, {"site": "O6", "mean": -1.21, "tensor": [[-1.18, 0.24, -0.12], [0.26, -1.11, -0.11], [0.04, -0.15, -1.34]]}], "infrared_active_frequencies_cm-1": [-737, -100, 74, 93, 111, 123, 138, 154, 156, 209, 226, 252, 259, 290, 314, 338, 400, 422, 439, 605, 636, 643, 654, 679, 727, 751, 793, 805, 845, 888, 942, 1082, 1096, 1139, 1229, 1245, 1567, 1610, 1626, 1652, 1654, 1664, 1675, 1836, 3164, 3322, 3431, 3489], "permittivity_that_each_adds": null, "other_optical_frequencies_cm-1": [99, 103, 115, 130, 148, 157, 182, 190, 231, 254, 267, 290, 313, 363, 382, 543, 585, 633, 642, 645, 668, 698, 743, 782, 789, 796, 875, 908, 931, 1095, 1115, 1169, 1528, 1601, 1640, 1663, 1707, 1843, 3150, 3307, 3421, 3500], "highest_polar_longitudinal_frequency_cm-1": 3517}, "structure": {"cell": {"a": 5.072, "b": 7.317, "c": 8.834, "alpha": 65.34, "beta": 76.58, "gamma": 75.24}, "sites": [["Mn", "1a", 0, 0, 0], ["H", "1b", 0, 0, 0.5], ["H", "1g", 0, 0.5, 0.5], ["H", "2i", 0.088, 0.3886, 0.8602], ["H", "2i", 0.1834, 0.2996, 0.0369], ["H", "2i", 0.2402, 0.823, 0.2842], ["H", "2i", 0.4692, 0.7747, 0.1441], ["C", "2i", 0.3285, 0.3148, 0.2833], ["C", "2i", 0.3692, 0.3325, 0.4359], ["C", "2i", 0.3654, 0.7984, 0.5661], ["C", "2i", 0.4, 0.822, 0.7159], ["O", "2i", 0.1421, 0.3764, 0.1953], ["O", "2i", 0.1934, 0.2664, 0.9373], ["O", "2i", 0.1828, 0.8744, 0.4678], ["O", "2i", 0.2276, 0.4157, 0.5356], ["O", "2i", 0.2698, 0.9246, 0.7995], ["O", "2i", 0.2689, 0.7992, 0.1801]], "relaxed_in": "r²SCAN+U+rVV10 (U = 1.7 eV on Mn)", "starting_structure": "a measured one from the Crystallography Open Database"}, "ground_state": {"method": "r²SCAN+U+rVV10", "program": "dft", "energy_above_hull_meV_per_atom": 197, "magnetic_order": "ferromagnetic", "kind_of_order_is_decided_in_this_method": false}, "notes_on_the_results": {"notes": ["Light that passes straight through the layers has indices of 1.750 and 1.841, which differ by 0.091.", "The static permittivity is too unsure to count as a result. A vibration at Γ is imaginary, at 737i cm⁻¹, so in r²SCAN+U+rVV10 the crystal would distort, unless zero-point motion or heat holds it. The ions' response holds only at a minimum. Moving the atoms along the vibration at 737i cm⁻¹ would lower the space group to P1. From the electrons and the real vibrations alone, the static permittivity would be principal values of 3.50, 5.23 and 9.87, with a mean of 6.20. That leaves out a polar vibration that came out imaginary or at zero, so a real crystal's value may be far higher for a field along that vibration's dipole.", "The lowest optical vibration's kinetic energy is 85% H and 11% C, and the highest one's 94% H.", "By site, the lowest vibration's kinetic energy is 48% H2 and 36% H1.", "A proton lies in a short hydrogen bond, which harmonic vibrations describe poorly.", "The structure's symmetry forbids piezoelectricity.", "For comparison, the crystal was relaxed again and calculated wholly in PBEsol, with a U of 3.9 eV on Mn, without dispersion forces. Its volume there is 7.5% larger. Its gap on the k-mesh is then 2.66 eV. That gives a mean electronic permittivity of 2.86 and no firm static one, with the lowest vibration at 81i cm⁻¹. That relaxation, and any run in PBEsol with phonons or Berry phases, count in this record's times, but not in its values.", "The remaining notes are on the crystal's structure and ground state.", "Its volume ends 6% smaller than in the measured structure from which it began. The calculation leaves out thermal and zero-point expansion.", "The magnetic order is undecided, since the lowest states are too close to rank with confidence.", "The gap depends on the order: in r²SCAN+U+rVV10 and on the same k-points, another state, with opposed spins and no net moment, has a gap that is 0.07 eV wider."]}, "run_times": {"this_property": ["r²SCAN+U+rVV10 finite-difference Γ-point phonons with their ground state (31 atoms, 64 k-points, spin-polarised): 19 min on 16 vCPUs (AMD EPYC).", "r²SCAN+U+rVV10 single point with Berry-phase polarisation, 94 runs (31 atoms, 96 k-points, spin-polarised): 13 to 53 s each on 16 vCPUs, summing to 38 min.", "HSE06 single point (31 atoms, 18 k-points, spin-polarised): 16 s on 16 vCPUs (AMD EPYC).", "HSE06 DFPT permittivity and Born charges with their ground state (31 atoms, 18 k-points, further k-points of its own for the field's response, spin-polarised): 3.8 min on 32 vCPUs (AMD EPYC).", "PBEsol+U single point (31 atoms, 45 k-points, spin-polarised): 8 s on 16 vCPUs (AMD EPYC).", "PBEsol+U relaxation, 3 runs (31 atoms, spin-polarised): from 6 s (36 k-points, 2 steps) to 19 s (140 k-points, 2 steps) on 16 vCPUs (AMD EPYC), summing to 40 s.", "PBEsol+U single point with band energies, 2 runs (31 atoms, 140 k-points, spin-polarised): 16 s (bands at 30 k-points) and 30 s (bands at 101 k-points) on 16 vCPUs (AMD EPYC).", "PBEsol+U DFPT Γ-point phonons, permittivity and Born charges with their ground state (31 atoms, 60 k-points, further k-points of its own for the field's response, spin-polarised): 3.5 min on 16 vCPUs (AMD EPYC).", "Together these used 19 vCPU-hours."]}}